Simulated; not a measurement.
{"formula": "ScAg5Zn2", "space_group": "Amm2", "property": "plasma frequency and Fermi velocity", "method": {"name": "r²SCAN", "program": "The DFT code and BoltzTraP2 26.3.1", "known_error": "In our tests on 28 metals, its plasma frequencies missed the measured ones by 13% in the median and were mostly too high, most of all in the magnets Fe and FeSn, at 1.7 and 2.6 times the measured."}, "notes": ["BoltzTraP2 interpolated the bands from 1744 irreducible k-points. The sums over the Fermi surface are at 300 K, without spin–orbit coupling. The plasma frequency is Drude's, unscreened. All electrons are taken to have one mean free path λ, which isn't calculated. Correlations that make electrons heavier are left out."], "values": {"plasma_frequency_eV": 4.03, "rms_fermi_velocity_1e5_m_per_s": 4.0, "resistivity_times_mean_free_path_1e-16_ohm_m2": 13.1, "lowest_plasma_frequency_eV": 3.97, "highest_plasma_frequency_eV": 4.09, "resistivity_times_mean_free_path_along_best_axis_1e-16_ohm_m2": 12.1, "resistivity_times_mean_free_path_along_worst_axis_1e-16_ohm_m2": 14.0}, "structure": {"cell": {"a": 4.7, "b": 5.85, "c": 9.962}, "sites": [["Sc", "2a", 0, 0, 0], ["Ag", "2b", 0.5, 0, 0.3263], ["Ag", "4d", 0, 0.2422, 0.7489], ["Ag", "4e", 0.5, 0.2451, 0.5754], ["Zn", "2a", 0, 0, 0.4973], ["Zn", "2b", 0.5, 0, 0.8229]], "relaxed_in": "r²SCAN", "starting_structure": "a calculated one from the Open Quantum Materials Database"}, "ground_state": {"method": "r²SCAN", "program": "dft", "energy_above_hull_meV_per_atom": 119, "magnetic_order": "none"}, "notes_on_the_results": {"notes": ["The plasma frequency is 4.09 eV along a, 4.02 along c and 3.97 along b, with a root mean square of 4.03. On their own k-mesh, these sums have 0.66 states per eV and atom at the Fermi level.", "The resistivity times λ is 12.1 × 10⁻¹⁶ Ω m² along a, 13.4 along c and 14.0 along b, with a harmonic mean of 13.1."]}, "run_times": {"this_property": ["r²SCAN single point with band energies (8 atoms, 336 k-points, bands at 105 k-points): 58 s on 4 vCPUs (Intel Xeon).", "r²SCAN single point with band energies, 9 runs (8 atoms, 336 k-points): from 12 s (bands at 582 k-points) to 35 s (bands at 320 k-points) on 16 vCPUs, summing to 3.0 min.", "BoltzTraP2, band interpolation and Boltzmann transport, 4 runs (8 atoms, 5 bands): from 7 s (105 irreducible k-points) to 22 s (1,744 irreducible k-points) on 4 vCPUs (AMD EPYC), summing to 44 s.", "Together these used 55 vCPU-minutes."]}}